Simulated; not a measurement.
{"series": "A molecule breaks one of a surface atom's bonds (the etchant: HCl; the proton's relay: none; the surface: Ge(110), with one H on each top Ge atom; the site: 1; the bond: to *GeH (a chain bond); the atom's bonds to the solid: 3)", "what_changes": "the atom's end groups", "about": "These values are gathered from the members' own records, and the series may have further members that aren't given here. A pair of members is compared in the methods that have both. The methods disagree on it if two put it in opposite orders, each by more than any stated margin, and it's otherwise too close to tell if one is within that margin. Signs are counted likewise. A percentage is null where the mean size is within the margin. Agreement between methods doesn't show that they're right.", "quantities": [{"quantity": "the barrier from the lowest earlier minimum on the surface to the saddle, in eV", "methods_and_checks": [{"for": ["(CH₃)", "(NH₂)", "(OCH₃)", "F", "H"], "about": "Plane-wave PAW DFT on slabs in VASP 6.6.1, with no zero-point terms. A learned potential proposed the structures, r²SCAN+rVV10 converged them, and any other method is a single point on those. Where 17 saddles from the same search were set against experiments, mostly for small molecules on silicon and metals, r²SCAN+rVV10's energy from the gas was off by 0.38 eV on average (70% of their mean size), and too low in 16. Against seven measured activation energies of eliminations from silanes, halodisilanes and germanes in the gas, r²SCAN+rVV10 with zero-point terms was off by 0.18 eV on average (8%), and missed our mark on the changes between like reactions (0.28 eV off, or about 100% of their mean size). On those molecules ωB97M-V (7%) and CCSD(T) (5%) met our marks. The highest step of one atom's removal didn't predict the measured activation energies of eight whole etches of Si and SiO₂, and missed our mark. Three of those, all by halogens or their atoms, had a stage for which no path to a stable product was found, and the other five were off by 0.8 eV on average (about 80%). These checks, and any counts of repeated searches, are from calculations in our DFT code, another code. The quickest 26 of 28 steps that were searched afresh in both codes had the same sort of outcome, though in one a search found only a part of the path. Their r²SCAN+rVV10 barriers and other energies differed by a mean 0.018 eV (under 2%), and by at most 0.05 eV but for two reaction energies (0.13 and 0.28 eV), whose searches probably found different products. The other 2 weren't compared. RPBE has no dispersion term, so can put a state that dispersion binds, as it does a large adsorbed molecule, far too high. The methods' agreement is therefore also counted without it. A value “on a cluster” is a hybrid's on the slab, corrected to the named method on a cluster that is cut from it, and so isn't independent of that hybrid's."}, {"for": ["Br", "Cl"], "about": "Plane-wave PAW DFT on slabs in VASP 6.6.1, with no zero-point terms. A learned potential proposed the structures, r²SCAN+rVV10 converged them, and any other method is a single point on those. Where 17 saddles from the same search were set against experiments, mostly for small molecules on silicon and metals, r²SCAN+rVV10's energy from the gas was off by 0.38 eV on average (70% of their mean size), and too low in 16. Against seven measured activation energies of eliminations from silanes, halodisilanes and germanes in the gas, r²SCAN+rVV10 with zero-point terms was off by 0.18 eV on average (8%), and missed our mark on the changes between like reactions (0.28 eV off, or about 100% of their mean size). On those molecules ωB97M-V (7%) and CCSD(T) (5%) met our marks. The highest step of one atom's removal didn't predict the measured activation energies of eight whole etches of Si and SiO₂, and missed our mark. Three of those, all by halogens or their atoms, had a stage for which no path to a stable product was found, and the other five were off by 0.8 eV on average (about 80%). These checks, and any counts of repeated searches, are from calculations in our DFT code, another code. The quickest 26 of 28 steps that were searched afresh in both codes had the same sort of outcome, though in one a search found only a part of the path. Their r²SCAN+rVV10 barriers and other energies differed by a mean 0.018 eV (under 2%), and by at most 0.05 eV but for two reaction energies (0.13 and 0.28 eV), whose searches probably found different products. The other 2 weren't compared. RPBE has no dispersion term, so can put a state that dispersion binds, as it does a large adsorbed molecule, far too high. The methods' agreement is therefore also counted without it."}], "members": [{"member": "(CH₃)", "note": "Its own record lists a doubt.", "r²SCAN+rVV10": 1.79, "HSE06-D3(BJ)": 1.91, "rev-vdW-DF2": 1.7, "RPBE": 1.96, "ωB97M-V on a cluster": 1.93}, {"member": "(NH₂)", "note": "Its own record lists a doubt. In its adsorbed complex a proton is shared or has passed to a base.", "r²SCAN+rVV10": 2.01, "HSE06-D3(BJ)": 2.11, "rev-vdW-DF2": 1.95, "RPBE": 2.03, "ωB97M-V on a cluster": 2.09}, {"member": "(OCH₃)", "r²SCAN+rVV10": 1.84, "HSE06-D3(BJ)": 1.97, "rev-vdW-DF2": 1.71, "RPBE": 1.86, "ωB97M-V on a cluster": 2.05}, {"member": "Br", "note": "No path was found."}, {"member": "Cl", "note": "No path was found."}, {"member": "F", "r²SCAN+rVV10": 1.91, "HSE06-D3(BJ)": 2.09, "rev-vdW-DF2": 1.79, "RPBE": 2.12, "ωB97M-V on a cluster": 2.32}, {"member": "H", "r²SCAN+rVV10": 1.92, "HSE06-D3(BJ)": 2.04, "rev-vdW-DF2": 1.78, "RPBE": 1.96, "ωB97M-V on a cluster": 2.16}], "agreement": {"margin": 0.03, "all methods but RPBE and ωB97M-V on a cluster": {"on_each_member's_sign": {"agree": 5, "disagree": 0}, "on_each_pair's_order": {"agree": 7, "disagree": 0, "too_close_to_tell": 3}}, "all methods": {"on_each_member's_sign": {"agree": 5, "disagree": 0}, "on_each_pair's_order": {"agree": 5, "disagree": 3, "too_close_to_tell": 2}}, "HSE06-D3(BJ) against r²SCAN+rVV10": {"on_each_member's_sign": {"agree": 5, "disagree": 0}, "on_each_pair's_order": {"agree": 8, "disagree": 0, "too_close_to_tell": 2}, "mean_difference": 0.13, "mean_absolute_difference_as_percent_of_the_mean_size": 6.9, "mean_absolute_difference_in_changes_between_members_as_percent_of_their_mean_size": 32.7}, "rev-vdW-DF2 against r²SCAN+rVV10": {"on_each_member's_sign": {"agree": 5, "disagree": 0}, "on_each_pair's_order": {"agree": 8, "disagree": 0, "too_close_to_tell": 2}, "mean_difference": -0.108, "mean_absolute_difference_as_percent_of_the_mean_size": 5.7, "mean_absolute_difference_in_changes_between_members_as_percent_of_their_mean_size": 38.5}, "RPBE against r²SCAN+rVV10": {"on_each_member's_sign": {"agree": 5, "disagree": 0}, "on_each_pair's_order": {"agree": 6, "disagree": 2, "too_close_to_tell": 2}, "mean_difference": 0.092, "mean_absolute_difference_as_percent_of_the_mean_size": 4.9, "mean_absolute_difference_in_changes_between_members_as_percent_of_their_mean_size": 101.9}, "ωB97M-V on a cluster against r²SCAN+rVV10": {"on_each_member's_sign": {"agree": 5, "disagree": 0}, "on_each_pair's_order": {"agree": 7, "disagree": 2, "too_close_to_tell": 1}, "mean_difference": 0.216, "mean_absolute_difference_as_percent_of_the_mean_size": 11.4, "mean_absolute_difference_in_changes_between_members_as_percent_of_their_mean_size": 146.2}}}, {"quantity": "the largest rise on the whole way from the reactants to the products, any desorption included, in eV", "methods_and_checks": [{"for": ["(CH₃)", "(NH₂)", "(OCH₃)", "F", "H"], "about": "Plane-wave PAW DFT on slabs in VASP 6.6.1, with no zero-point terms. A learned potential proposed the structures, r²SCAN+rVV10 converged them, and any other method is a single point on those. Where 17 saddles from the same search were set against experiments, mostly for small molecules on silicon and metals, r²SCAN+rVV10's energy from the gas was off by 0.38 eV on average (70% of their mean size), and too low in 16. Against seven measured activation energies of eliminations from silanes, halodisilanes and germanes in the gas, r²SCAN+rVV10 with zero-point terms was off by 0.18 eV on average (8%), and missed our mark on the changes between like reactions (0.28 eV off, or about 100% of their mean size). On those molecules ωB97M-V (7%) and CCSD(T) (5%) met our marks. The highest step of one atom's removal didn't predict the measured activation energies of eight whole etches of Si and SiO₂, and missed our mark. Three of those, all by halogens or their atoms, had a stage for which no path to a stable product was found, and the other five were off by 0.8 eV on average (about 80%). These checks, and any counts of repeated searches, are from calculations in our DFT code, another code. The quickest 26 of 28 steps that were searched afresh in both codes had the same sort of outcome, though in one a search found only a part of the path. Their r²SCAN+rVV10 barriers and other energies differed by a mean 0.018 eV (under 2%), and by at most 0.05 eV but for two reaction energies (0.13 and 0.28 eV), whose searches probably found different products. The other 2 weren't compared. RPBE has no dispersion term, so can put a state that dispersion binds, as it does a large adsorbed molecule, far too high. The methods' agreement is therefore also counted without it. A value “on a cluster” is a hybrid's on the slab, corrected to the named method on a cluster that is cut from it, and so isn't independent of that hybrid's."}, {"for": ["Br", "Cl"], "about": "Plane-wave PAW DFT on slabs in VASP 6.6.1, with no zero-point terms. A learned potential proposed the structures, r²SCAN+rVV10 converged them, and any other method is a single point on those. Where 17 saddles from the same search were set against experiments, mostly for small molecules on silicon and metals, r²SCAN+rVV10's energy from the gas was off by 0.38 eV on average (70% of their mean size), and too low in 16. Against seven measured activation energies of eliminations from silanes, halodisilanes and germanes in the gas, r²SCAN+rVV10 with zero-point terms was off by 0.18 eV on average (8%), and missed our mark on the changes between like reactions (0.28 eV off, or about 100% of their mean size). On those molecules ωB97M-V (7%) and CCSD(T) (5%) met our marks. The highest step of one atom's removal didn't predict the measured activation energies of eight whole etches of Si and SiO₂, and missed our mark. Three of those, all by halogens or their atoms, had a stage for which no path to a stable product was found, and the other five were off by 0.8 eV on average (about 80%). These checks, and any counts of repeated searches, are from calculations in our DFT code, another code. The quickest 26 of 28 steps that were searched afresh in both codes had the same sort of outcome, though in one a search found only a part of the path. Their r²SCAN+rVV10 barriers and other energies differed by a mean 0.018 eV (under 2%), and by at most 0.05 eV but for two reaction energies (0.13 and 0.28 eV), whose searches probably found different products. The other 2 weren't compared. RPBE has no dispersion term, so can put a state that dispersion binds, as it does a large adsorbed molecule, far too high. The methods' agreement is therefore also counted without it."}], "members": [{"member": "(CH₃)", "note": "Its own record lists a doubt.", "r²SCAN+rVV10": 1.79, "HSE06-D3(BJ)": 1.91, "rev-vdW-DF2": 1.7, "RPBE": 2.03, "ωB97M-V on a cluster": 1.93}, {"member": "(NH₂)", "note": "Its own record lists a doubt. In its adsorbed complex a proton is shared or has passed to a base.", "r²SCAN+rVV10": 2.01, "HSE06-D3(BJ)": 2.11, "rev-vdW-DF2": 1.95, "RPBE": 2.03, "ωB97M-V on a cluster": 2.09}, {"member": "(OCH₃)", "r²SCAN+rVV10": 1.84, "HSE06-D3(BJ)": 1.97, "rev-vdW-DF2": 1.71, "RPBE": 1.86, "ωB97M-V on a cluster": 2.05}, {"member": "Br", "note": "No path was found."}, {"member": "Cl", "note": "No path was found."}, {"member": "F", "r²SCAN+rVV10": 1.91, "HSE06-D3(BJ)": 2.09, "rev-vdW-DF2": 1.79, "RPBE": 2.12, "ωB97M-V on a cluster": 2.32}, {"member": "H", "r²SCAN+rVV10": 1.92, "HSE06-D3(BJ)": 2.04, "rev-vdW-DF2": 1.78, "RPBE": 1.99, "ωB97M-V on a cluster": 2.16}], "agreement": {"margin": 0.03, "all methods but RPBE and ωB97M-V on a cluster": {"on_each_member's_sign": {"agree": 5, "disagree": 0}, "on_each_pair's_order": {"agree": 7, "disagree": 0, "too_close_to_tell": 3}}, "all methods": {"on_each_member's_sign": {"agree": 5, "disagree": 0}, "on_each_pair's_order": {"agree": 4, "disagree": 4, "too_close_to_tell": 2}}, "HSE06-D3(BJ) against r²SCAN+rVV10": {"on_each_member's_sign": {"agree": 5, "disagree": 0}, "on_each_pair's_order": {"agree": 8, "disagree": 0, "too_close_to_tell": 2}, "mean_difference": 0.13, "mean_absolute_difference_as_percent_of_the_mean_size": 6.9, "mean_absolute_difference_in_changes_between_members_as_percent_of_their_mean_size": 32.7}, "rev-vdW-DF2 against r²SCAN+rVV10": {"on_each_member's_sign": {"agree": 5, "disagree": 0}, "on_each_pair's_order": {"agree": 8, "disagree": 0, "too_close_to_tell": 2}, "mean_difference": -0.108, "mean_absolute_difference_as_percent_of_the_mean_size": 5.7, "mean_absolute_difference_in_changes_between_members_as_percent_of_their_mean_size": 38.5}, "RPBE against r²SCAN+rVV10": {"on_each_member's_sign": {"agree": 5, "disagree": 0}, "on_each_pair's_order": {"agree": 5, "disagree": 3, "too_close_to_tell": 2}, "mean_difference": 0.112, "mean_absolute_difference_as_percent_of_the_mean_size": 5.9, "mean_absolute_difference_in_changes_between_members_as_percent_of_their_mean_size": 121.2}, "ωB97M-V on a cluster against r²SCAN+rVV10": {"on_each_member's_sign": {"agree": 5, "disagree": 0}, "on_each_pair's_order": {"agree": 7, "disagree": 2, "too_close_to_tell": 1}, "mean_difference": 0.216, "mean_absolute_difference_as_percent_of_the_mean_size": 11.4, "mean_absolute_difference_in_changes_between_members_as_percent_of_their_mean_size": 146.2}}}, {"quantity": "the saddle's energy from the gas, in eV", "methods_and_checks": [{"for": ["(CH₃)", "(NH₂)", "(OCH₃)", "F", "H"], "about": "Plane-wave PAW DFT on slabs in VASP 6.6.1, with no zero-point terms. A learned potential proposed the structures, r²SCAN+rVV10 converged them, and any other method is a single point on those. Where 17 saddles from the same search were set against experiments, mostly for small molecules on silicon and metals, r²SCAN+rVV10's energy from the gas was off by 0.38 eV on average (70% of their mean size), and too low in 16. Against seven measured activation energies of eliminations from silanes, halodisilanes and germanes in the gas, r²SCAN+rVV10 with zero-point terms was off by 0.18 eV on average (8%), and missed our mark on the changes between like reactions (0.28 eV off, or about 100% of their mean size). On those molecules ωB97M-V (7%) and CCSD(T) (5%) met our marks. The highest step of one atom's removal didn't predict the measured activation energies of eight whole etches of Si and SiO₂, and missed our mark. Three of those, all by halogens or their atoms, had a stage for which no path to a stable product was found, and the other five were off by 0.8 eV on average (about 80%). These checks, and any counts of repeated searches, are from calculations in our DFT code, another code. The quickest 26 of 28 steps that were searched afresh in both codes had the same sort of outcome, though in one a search found only a part of the path. Their r²SCAN+rVV10 barriers and other energies differed by a mean 0.018 eV (under 2%), and by at most 0.05 eV but for two reaction energies (0.13 and 0.28 eV), whose searches probably found different products. The other 2 weren't compared. RPBE has no dispersion term, so can put a state that dispersion binds, as it does a large adsorbed molecule, far too high. The methods' agreement is therefore also counted without it. A value “on a cluster” is a hybrid's on the slab, corrected to the named method on a cluster that is cut from it, and so isn't independent of that hybrid's."}, {"for": ["Br", "Cl"], "about": "Plane-wave PAW DFT on slabs in VASP 6.6.1, with no zero-point terms. A learned potential proposed the structures, r²SCAN+rVV10 converged them, and any other method is a single point on those. Where 17 saddles from the same search were set against experiments, mostly for small molecules on silicon and metals, r²SCAN+rVV10's energy from the gas was off by 0.38 eV on average (70% of their mean size), and too low in 16. Against seven measured activation energies of eliminations from silanes, halodisilanes and germanes in the gas, r²SCAN+rVV10 with zero-point terms was off by 0.18 eV on average (8%), and missed our mark on the changes between like reactions (0.28 eV off, or about 100% of their mean size). On those molecules ωB97M-V (7%) and CCSD(T) (5%) met our marks. The highest step of one atom's removal didn't predict the measured activation energies of eight whole etches of Si and SiO₂, and missed our mark. Three of those, all by halogens or their atoms, had a stage for which no path to a stable product was found, and the other five were off by 0.8 eV on average (about 80%). These checks, and any counts of repeated searches, are from calculations in our DFT code, another code. The quickest 26 of 28 steps that were searched afresh in both codes had the same sort of outcome, though in one a search found only a part of the path. Their r²SCAN+rVV10 barriers and other energies differed by a mean 0.018 eV (under 2%), and by at most 0.05 eV but for two reaction energies (0.13 and 0.28 eV), whose searches probably found different products. The other 2 weren't compared. RPBE has no dispersion term, so can put a state that dispersion binds, as it does a large adsorbed molecule, far too high. The methods' agreement is therefore also counted without it."}], "members": [{"member": "(CH₃)", "note": "Its own record lists a doubt.", "r²SCAN+rVV10": 1.64, "HSE06-D3(BJ)": 1.74, "rev-vdW-DF2": 1.55, "RPBE": 2.03, "ωB97M-V on a cluster": 1.8}, {"member": "(NH₂)", "note": "Its own record lists a doubt. In its adsorbed complex a proton is shared or has passed to a base.", "r²SCAN+rVV10": 1.34, "HSE06-D3(BJ)": 1.44, "rev-vdW-DF2": 1.27, "RPBE": 1.75, "ωB97M-V on a cluster": 1.53}, {"member": "(OCH₃)", "r²SCAN+rVV10": 1.46, "HSE06-D3(BJ)": 1.61, "rev-vdW-DF2": 1.36, "RPBE": 1.89, "ωB97M-V on a cluster": 1.76}, {"member": "Br", "note": "No path was found."}, {"member": "Cl", "note": "No path was found."}, {"member": "F", "r²SCAN+rVV10": 1.57, "HSE06-D3(BJ)": 1.75, "rev-vdW-DF2": 1.47, "RPBE": 2.03, "ωB97M-V on a cluster": 2.01}, {"member": "H", "r²SCAN+rVV10": 1.76, "HSE06-D3(BJ)": 1.86, "rev-vdW-DF2": 1.63, "RPBE": 1.99, "ωB97M-V on a cluster": 2.02}], "agreement": {"margin": 0.03, "all methods but RPBE and ωB97M-V on a cluster": {"on_each_member's_sign": {"agree": 5, "disagree": 0}, "on_each_pair's_order": {"agree": 9, "disagree": 0, "too_close_to_tell": 1}}, "all methods": {"on_each_member's_sign": {"agree": 5, "disagree": 0}, "on_each_pair's_order": {"agree": 7, "disagree": 3}}, "HSE06-D3(BJ) against r²SCAN+rVV10": {"on_each_member's_sign": {"agree": 5, "disagree": 0}, "on_each_pair's_order": {"agree": 9, "disagree": 0, "too_close_to_tell": 1}, "mean_difference": 0.126, "mean_absolute_difference_as_percent_of_the_mean_size": 8.1, "mean_absolute_difference_in_changes_between_members_as_percent_of_their_mean_size": 20.6}, "rev-vdW-DF2 against r²SCAN+rVV10": {"on_each_member's_sign": {"agree": 5, "disagree": 0}, "on_each_pair's_order": {"agree": 10, "disagree": 0}, "mean_difference": -0.098, "mean_absolute_difference_as_percent_of_the_mean_size": 6.3, "mean_absolute_difference_in_changes_between_members_as_percent_of_their_mean_size": 12.7}, "RPBE against r²SCAN+rVV10": {"on_each_member's_sign": {"agree": 5, "disagree": 0}, "on_each_pair's_order": {"agree": 7, "disagree": 2, "too_close_to_tell": 1}, "mean_difference": 0.384, "mean_absolute_difference_as_percent_of_the_mean_size": 24.7, "mean_absolute_difference_in_changes_between_members_as_percent_of_their_mean_size": 49.0}, "ωB97M-V on a cluster against r²SCAN+rVV10": {"on_each_member's_sign": {"agree": 5, "disagree": 0}, "on_each_pair's_order": {"agree": 8, "disagree": 1, "too_close_to_tell": 1}, "mean_difference": 0.27, "mean_absolute_difference_as_percent_of_the_mean_size": 17.4, "mean_absolute_difference_in_changes_between_members_as_percent_of_their_mean_size": 65.7}}}, {"quantity": "the adsorption energy, in eV", "methods_and_checks": [{"for": ["(CH₃)", "(NH₂)", "(OCH₃)", "F", "H"], "about": "Plane-wave PAW DFT on slabs in VASP 6.6.1, with no zero-point terms. A learned potential proposed the structures, r²SCAN+rVV10 converged them, and any other method is a single point on those. Where 17 saddles from the same search were set against experiments, mostly for small molecules on silicon and metals, r²SCAN+rVV10's energy from the gas was off by 0.38 eV on average (70% of their mean size), and too low in 16. Against seven measured activation energies of eliminations from silanes, halodisilanes and germanes in the gas, r²SCAN+rVV10 with zero-point terms was off by 0.18 eV on average (8%), and missed our mark on the changes between like reactions (0.28 eV off, or about 100% of their mean size). On those molecules ωB97M-V (7%) and CCSD(T) (5%) met our marks. The highest step of one atom's removal didn't predict the measured activation energies of eight whole etches of Si and SiO₂, and missed our mark. Three of those, all by halogens or their atoms, had a stage for which no path to a stable product was found, and the other five were off by 0.8 eV on average (about 80%). These checks, and any counts of repeated searches, are from calculations in our DFT code, another code. The quickest 26 of 28 steps that were searched afresh in both codes had the same sort of outcome, though in one a search found only a part of the path. Their r²SCAN+rVV10 barriers and other energies differed by a mean 0.018 eV (under 2%), and by at most 0.05 eV but for two reaction energies (0.13 and 0.28 eV), whose searches probably found different products. The other 2 weren't compared. RPBE has no dispersion term, so can put a state that dispersion binds, as it does a large adsorbed molecule, far too high. The methods' agreement is therefore also counted without it. A value “on a cluster” is a hybrid's on the slab, corrected to the named method on a cluster that is cut from it, and so isn't independent of that hybrid's."}, {"for": ["Br"], "about": "Plane-wave PAW DFT on slabs in VASP 6.6.1, with no zero-point terms. A learned potential proposed the structures, r²SCAN+rVV10 converged them, and any other method is a single point on those. Where 17 saddles from the same search were set against experiments, mostly for small molecules on silicon and metals, r²SCAN+rVV10's energy from the gas was off by 0.38 eV on average (70% of their mean size), and too low in 16. Against seven measured activation energies of eliminations from silanes, halodisilanes and germanes in the gas, r²SCAN+rVV10 with zero-point terms was off by 0.18 eV on average (8%), and missed our mark on the changes between like reactions (0.28 eV off, or about 100% of their mean size). On those molecules ωB97M-V (7%) and CCSD(T) (5%) met our marks. The highest step of one atom's removal didn't predict the measured activation energies of eight whole etches of Si and SiO₂, and missed our mark. Three of those, all by halogens or their atoms, had a stage for which no path to a stable product was found, and the other five were off by 0.8 eV on average (about 80%). These checks, and any counts of repeated searches, are from calculations in our DFT code, another code. The quickest 26 of 28 steps that were searched afresh in both codes had the same sort of outcome, though in one a search found only a part of the path. Their r²SCAN+rVV10 barriers and other energies differed by a mean 0.018 eV (under 2%), and by at most 0.05 eV but for two reaction energies (0.13 and 0.28 eV), whose searches probably found different products. The other 2 weren't compared. RPBE has no dispersion term, so can put a state that dispersion binds, as it does a large adsorbed molecule, far too high. The methods' agreement is therefore also counted without it."}], "members": [{"member": "(CH₃)", "note": "Its own record lists a doubt.", "r²SCAN+rVV10": -0.16, "HSE06-D3(BJ)": -0.17, "rev-vdW-DF2": -0.16, "RPBE": 0.07, "ωB97M-V on a cluster": -0.13}, {"member": "(NH₂)", "note": "Its own record lists a doubt. In its adsorbed complex a proton is shared or has passed to a base.", "r²SCAN+rVV10": -0.67, "HSE06-D3(BJ)": -0.67, "rev-vdW-DF2": -0.68, "RPBE": -0.29, "ωB97M-V on a cluster": -0.56}, {"member": "(OCH₃)", "r²SCAN+rVV10": -0.38, "HSE06-D3(BJ)": -0.37, "rev-vdW-DF2": -0.35, "RPBE": 0.03, "ωB97M-V on a cluster": -0.29}, {"member": "Br", "r²SCAN+rVV10": -0.24, "HSE06-D3(BJ)": -0.27, "rev-vdW-DF2": -0.25, "RPBE": -0.04}, {"member": "F", "r²SCAN+rVV10": -0.34, "HSE06-D3(BJ)": -0.34, "rev-vdW-DF2": -0.32, "RPBE": -0.09, "ωB97M-V on a cluster": -0.31}, {"member": "H", "r²SCAN+rVV10": -0.15, "HSE06-D3(BJ)": -0.18, "rev-vdW-DF2": -0.15, "RPBE": 0.04, "ωB97M-V on a cluster": -0.14}], "agreement": {"margin": 0.03, "all methods but RPBE and ωB97M-V on a cluster": {"on_each_member's_sign": {"agree": 6, "disagree": 0}, "on_each_pair's_order": {"agree": 13, "disagree": 0, "too_close_to_tell": 2}}, "all methods": {"on_each_member's_sign": {"agree": 3, "disagree": 2, "too_close_to_tell": 1}, "on_each_pair's_order": {"agree": 11, "disagree": 2, "too_close_to_tell": 2}}, "HSE06-D3(BJ) against r²SCAN+rVV10": {"on_each_member's_sign": {"agree": 6, "disagree": 0}, "on_each_pair's_order": {"agree": 13, "disagree": 0, "too_close_to_tell": 2}, "mean_difference": -0.01, "mean_absolute_difference_as_percent_of_the_mean_size": 4.1, "mean_absolute_difference_in_changes_between_members_as_percent_of_their_mean_size": 8.9}, "rev-vdW-DF2 against r²SCAN+rVV10": {"on_each_member's_sign": {"agree": 6, "disagree": 0}, "on_each_pair's_order": {"agree": 13, "disagree": 0, "too_close_to_tell": 2}, "mean_difference": 0.005, "mean_absolute_difference_as_percent_of_the_mean_size": 3.6, "mean_absolute_difference_in_changes_between_members_as_percent_of_their_mean_size": 8.6}, "RPBE against r²SCAN+rVV10": {"on_each_member's_sign": {"agree": 3, "disagree": 2, "too_close_to_tell": 1}, "on_each_pair's_order": {"agree": 11, "disagree": 2, "too_close_to_tell": 2}, "mean_difference": 0.277, "mean_absolute_difference_as_percent_of_the_mean_size": 85.6, "mean_absolute_difference_in_changes_between_members_as_percent_of_their_mean_size": 49.4}, "ωB97M-V on a cluster against r²SCAN+rVV10": {"on_each_member's_sign": {"agree": 5, "disagree": 0}, "on_each_pair's_order": {"agree": 8, "disagree": 0, "too_close_to_tell": 2}, "mean_difference": 0.054, "mean_absolute_difference_as_percent_of_the_mean_size": 15.9, "mean_absolute_difference_in_changes_between_members_as_percent_of_their_mean_size": 20.6}}}, {"quantity": "the reaction energy, in eV", "methods_and_checks": [{"for": ["(CH₃)", "(NH₂)", "(OCH₃)", "F", "H"], "about": "Plane-wave PAW DFT on slabs in VASP 6.6.1, with no zero-point terms. A learned potential proposed the structures, r²SCAN+rVV10 converged them, and any other method is a single point on those. Where 17 saddles from the same search were set against experiments, mostly for small molecules on silicon and metals, r²SCAN+rVV10's energy from the gas was off by 0.38 eV on average (70% of their mean size), and too low in 16. Against seven measured activation energies of eliminations from silanes, halodisilanes and germanes in the gas, r²SCAN+rVV10 with zero-point terms was off by 0.18 eV on average (8%), and missed our mark on the changes between like reactions (0.28 eV off, or about 100% of their mean size). On those molecules ωB97M-V (7%) and CCSD(T) (5%) met our marks. The highest step of one atom's removal didn't predict the measured activation energies of eight whole etches of Si and SiO₂, and missed our mark. Three of those, all by halogens or their atoms, had a stage for which no path to a stable product was found, and the other five were off by 0.8 eV on average (about 80%). These checks, and any counts of repeated searches, are from calculations in our DFT code, another code. The quickest 26 of 28 steps that were searched afresh in both codes had the same sort of outcome, though in one a search found only a part of the path. Their r²SCAN+rVV10 barriers and other energies differed by a mean 0.018 eV (under 2%), and by at most 0.05 eV but for two reaction energies (0.13 and 0.28 eV), whose searches probably found different products. The other 2 weren't compared. RPBE has no dispersion term, so can put a state that dispersion binds, as it does a large adsorbed molecule, far too high. The methods' agreement is therefore also counted without it. A value “on a cluster” is a hybrid's on the slab, corrected to the named method on a cluster that is cut from it, and so isn't independent of that hybrid's."}, {"for": ["Br", "Cl"], "about": "Plane-wave PAW DFT on slabs in VASP 6.6.1, with no zero-point terms. A learned potential proposed the structures, r²SCAN+rVV10 converged them, and any other method is a single point on those. Where 17 saddles from the same search were set against experiments, mostly for small molecules on silicon and metals, r²SCAN+rVV10's energy from the gas was off by 0.38 eV on average (70% of their mean size), and too low in 16. Against seven measured activation energies of eliminations from silanes, halodisilanes and germanes in the gas, r²SCAN+rVV10 with zero-point terms was off by 0.18 eV on average (8%), and missed our mark on the changes between like reactions (0.28 eV off, or about 100% of their mean size). On those molecules ωB97M-V (7%) and CCSD(T) (5%) met our marks. The highest step of one atom's removal didn't predict the measured activation energies of eight whole etches of Si and SiO₂, and missed our mark. Three of those, all by halogens or their atoms, had a stage for which no path to a stable product was found, and the other five were off by 0.8 eV on average (about 80%). These checks, and any counts of repeated searches, are from calculations in our DFT code, another code. The quickest 26 of 28 steps that were searched afresh in both codes had the same sort of outcome, though in one a search found only a part of the path. Their r²SCAN+rVV10 barriers and other energies differed by a mean 0.018 eV (under 2%), and by at most 0.05 eV but for two reaction energies (0.13 and 0.28 eV), whose searches probably found different products. The other 2 weren't compared. RPBE has no dispersion term, so can put a state that dispersion binds, as it does a large adsorbed molecule, far too high. The methods' agreement is therefore also counted without it."}], "members": [{"member": "(CH₃)", "note": "Its own record lists a doubt. It's to the lowest product found. The path's own is +1.29 eV in r²SCAN+rVV10.", "r²SCAN+rVV10": 0.95, "HSE06-D3(BJ)": 0.98, "rev-vdW-DF2": 0.97, "RPBE": 1.61}, {"member": "(NH₂)", "note": "Its own record lists a doubt. In its adsorbed complex a proton is shared or has passed to a base.", "r²SCAN+rVV10": 0.75, "HSE06-D3(BJ)": 0.78, "rev-vdW-DF2": 0.8, "RPBE": 1.48, "ωB97M-V on a cluster": 0.75}, {"member": "(OCH₃)", "r²SCAN+rVV10": 0.48, "HSE06-D3(BJ)": 0.52, "rev-vdW-DF2": 0.55, "RPBE": 1.31, "ωB97M-V on a cluster": 0.5}, {"member": "Br", "r²SCAN+rVV10": 1.15, "HSE06-D3(BJ)": 1.16, "rev-vdW-DF2": 1.11, "RPBE": 1.71}, {"member": "Cl", "r²SCAN+rVV10": 1.01, "HSE06-D3(BJ)": 1.02, "rev-vdW-DF2": 1.02, "RPBE": 1.66}, {"member": "F", "r²SCAN+rVV10": 0.28, "HSE06-D3(BJ)": 0.35, "rev-vdW-DF2": 0.36, "RPBE": 1.02, "ωB97M-V on a cluster": 0.33}, {"member": "H", "r²SCAN+rVV10": 0.4, "HSE06-D3(BJ)": 0.39, "rev-vdW-DF2": 0.42, "RPBE": 0.97, "ωB97M-V on a cluster": 0.34}], "agreement": {"margin": 0.03, "all methods but RPBE and ωB97M-V on a cluster": {"on_each_member's_sign": {"agree": 7, "disagree": 0}, "on_each_pair's_order": {"agree": 21, "disagree": 0}}, "all methods": {"on_each_member's_sign": {"agree": 7, "disagree": 0}, "on_each_pair's_order": {"agree": 20, "disagree": 1}}, "HSE06-D3(BJ) against r²SCAN+rVV10": {"on_each_member's_sign": {"agree": 7, "disagree": 0}, "on_each_pair's_order": {"agree": 21, "disagree": 0}, "mean_difference": 0.0257, "mean_absolute_difference_as_percent_of_the_mean_size": 4.0, "mean_absolute_difference_in_changes_between_members_as_percent_of_their_mean_size": 7.4}, "rev-vdW-DF2 against r²SCAN+rVV10": {"on_each_member's_sign": {"agree": 7, "disagree": 0}, "on_each_pair's_order": {"agree": 21, "disagree": 0}, "mean_difference": 0.03, "mean_absolute_difference_as_percent_of_the_mean_size": 5.8, "mean_absolute_difference_in_changes_between_members_as_percent_of_their_mean_size": 11.9}, "RPBE against r²SCAN+rVV10": {"on_each_member's_sign": {"agree": 7, "disagree": 0}, "on_each_pair's_order": {"agree": 20, "disagree": 1}, "mean_difference": 0.677, "mean_absolute_difference_as_percent_of_the_mean_size": 94.4, "mean_absolute_difference_in_changes_between_members_as_percent_of_their_mean_size": 28.6}, "ωB97M-V on a cluster against r²SCAN+rVV10": {"on_each_member's_sign": {"agree": 4, "disagree": 0}, "on_each_pair's_order": {"agree": 5, "disagree": 0, "too_close_to_tell": 1}, "mean_difference": 0.0025, "mean_absolute_difference_as_percent_of_the_mean_size": 6.8, "mean_absolute_difference_in_changes_between_members_as_percent_of_their_mean_size": 23.5}}}]}